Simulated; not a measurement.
{"series": "Core levels after adsorption of SiH2(NMe2)2 on the close-packed faces of bare metals", "what_changes": "the metal", "about": "These values are gathered from the members' own records, and the series may have further members that aren't given here. A pair of members is compared in the methods that have both. The methods disagree on it if two put it in opposite orders, each by more than any stated margin, and it's otherwise too close to tell if one is within that margin. Signs are counted likewise. A percentage is null where the mean size is within the margin. Agreement between methods doesn't show that they're right.", "quantities": [{"quantity": "Si 2p3/2 binding energy from the Fermi level, in eV", "methods_and_checks": ["Plane-wave PAW DFT in VASP 6.6.1, as the difference of total energies with and without a core hole, corrected on a surface for the hole's periodic images. Each functional takes the same structure, which r²SCAN+rVV10 in our DFT code relaxed, mostly from a learned potential's proposal. Each element's binding energies are tied to one measured line, so the functionals' agreement on their size shows little, and it's their changes between members that test them. The runs have a frozen core, and on our test molecules r²SCAN's 2p shifts of Al, Si, P and S were on average 6 to 7% larger than all-electron PySCF's, by up to 0.6 eV, and some metals' were off by as large a share or more. A small shift whose initial- and final-state parts nearly cancel can be off by a larger one. A member with unlike atoms of an element gives the sort that its note names. Unless the quantity names an element, that atom can be of another element from one member to the next, as the one that binds comes first. Outside metals each face has its own zero, its vacuum level, so a change of binding energy between faces includes that of their potentials, and spectra wouldn't show it as it stands. Members can differ in their site and coverage, and their own records have the known errors."], "members": [{"member": "bare Cu(111)", "note": "2p3/2 of Si in SiH2(NMe2)2, bonded to 2 H and 2 N, and to 2 Cu of the surface; its sort is unchecked against measurements", "r²SCAN": 100.8, "RPBE": 100.8, "PBEsol": 100.75}, {"member": "bare Mo(110)", "note": "2p3/2 of Si in SiH2(NMe2)2, bonded to 2 H and 2 N, and to 2 Mo of the surface; its sort is unchecked against measurements", "r²SCAN": 100.56, "RPBE": 100.57, "PBEsol": 100.54}], "agreement": {"margin": 0.1, "all methods": {"on_each_member's_sign": {"agree": 2, "disagree": 0}, "on_each_pair's_order": {"agree": 1, "disagree": 0}}, "RPBE against r²SCAN": {"on_each_member's_sign": {"agree": 2, "disagree": 0}, "on_each_pair's_order": {"agree": 1, "disagree": 0}, "mean_difference": 0.005, "mean_absolute_difference_as_percent_of_the_mean_size": 0.0, "mean_absolute_difference_in_changes_between_members_as_percent_of_their_mean_size": 4.2}, "PBEsol against r²SCAN": {"on_each_member's_sign": {"agree": 2, "disagree": 0}, "on_each_pair's_order": {"agree": 1, "disagree": 0}, "mean_difference": -0.035, "mean_absolute_difference_as_percent_of_the_mean_size": 0.0, "mean_absolute_difference_in_changes_between_members_as_percent_of_their_mean_size": 12.5}}}, {"quantity": "shift from free SiH2(NMe2)2's Si bonded to 2 H and 2 N, in eV", "methods_and_checks": ["Plane-wave PAW DFT in VASP 6.6.1, as the difference of total energies with and without a core hole, corrected on a surface for the hole's periodic images. Each functional takes the same structure, which r²SCAN+rVV10 in our DFT code relaxed, mostly from a learned potential's proposal. Each element's binding energies are tied to one measured line, so the functionals' agreement on their size shows little, and it's their changes between members that test them. The runs have a frozen core, and on our test molecules r²SCAN's 2p shifts of Al, Si, P and S were on average 6 to 7% larger than all-electron PySCF's, by up to 0.6 eV, and some metals' were off by as large a share or more. A small shift whose initial- and final-state parts nearly cancel can be off by a larger one. A member with unlike atoms of an element gives the sort that its note names. Unless the quantity names an element, that atom can be of another element from one member to the next, as the one that binds comes first. Outside metals each face has its own zero, its vacuum level, so a change of binding energy between faces includes that of their potentials, and spectra wouldn't show it as it stands. Members can differ in their site and coverage, and their own records have the known errors."], "members": [{"member": "bare Cu(111)", "note": "2p3/2 of Si in SiH2(NMe2)2, bonded to 2 H and 2 N, and to 2 Cu of the surface; counted from free SiH2(NMe2)2's Si bonded to 2 H and 2 N; its sort is unchecked against measurements", "r²SCAN": -0.68, "RPBE": -0.85, "PBEsol": -0.6}, {"member": "bare Mo(110)", "note": "2p3/2 of Si in SiH2(NMe2)2, bonded to 2 H and 2 N, and to 2 Mo of the surface; counted from free SiH2(NMe2)2's Si bonded to 2 H and 2 N; its sort is unchecked against measurements", "r²SCAN": -1.15, "RPBE": -1.24, "PBEsol": -1.0}], "agreement": {"margin": 0.1, "all methods": {"on_each_member's_sign": {"agree": 2, "disagree": 0}, "on_each_pair's_order": {"agree": 1, "disagree": 0}}, "RPBE against r²SCAN": {"on_each_member's_sign": {"agree": 2, "disagree": 0}, "on_each_pair's_order": {"agree": 1, "disagree": 0}, "mean_difference": -0.13, "mean_absolute_difference_as_percent_of_the_mean_size": 14.2, "mean_absolute_difference_in_changes_between_members_as_percent_of_their_mean_size": 17.0}, "PBEsol against r²SCAN": {"on_each_member's_sign": {"agree": 2, "disagree": 0}, "on_each_pair's_order": {"agree": 1, "disagree": 0}, "mean_difference": 0.115, "mean_absolute_difference_as_percent_of_the_mean_size": 12.6, "mean_absolute_difference_in_changes_between_members_as_percent_of_their_mean_size": 14.9}}}, {"quantity": "N 1s binding energy from the Fermi level, in eV", "methods_and_checks": ["Plane-wave PAW DFT in VASP 6.6.1, as the difference of total energies with and without a core hole, corrected on a surface for the hole's periodic images. Each functional takes the same structure, which r²SCAN+rVV10 in our DFT code relaxed, mostly from a learned potential's proposal. Each element's binding energies are tied to one measured line, so the functionals' agreement on their size shows little, and it's their changes between members that test them. The runs have a frozen core, and on our test molecules r²SCAN's 2p shifts of Al, Si, P and S were on average 6 to 7% larger than all-electron PySCF's, by up to 0.6 eV, and some metals' were off by as large a share or more. A small shift whose initial- and final-state parts nearly cancel can be off by a larger one. A member with unlike atoms of an element gives the sort that its note names. Unless the quantity names an element, that atom can be of another element from one member to the next, as the one that binds comes first. Outside metals each face has its own zero, its vacuum level, so a change of binding energy between faces includes that of their potentials, and spectra wouldn't show it as it stands. Members can differ in their site and coverage, and their own records have the known errors."], "members": [{"member": "bare Cu(111)", "note": "1s of N in SiH2(NMe2)2, bonded to 2 C and Si, and to Cu of the surface; its sort is unchecked against measurements", "r²SCAN": 398.9, "RPBE": 398.94, "PBEsol": 399.02}, {"member": "bare Mo(110)", "note": "1s of N in SiH2(NMe2)2, bonded to 2 C and Si, and to Mo of the surface; its sort is unchecked against measurements", "r²SCAN": 398.87, "RPBE": 398.91, "PBEsol": 399.02}], "agreement": {"margin": 0.1, "all methods": {"on_each_member's_sign": {"agree": 2, "disagree": 0}, "on_each_pair's_order": {"agree": 0, "disagree": 0, "too_close_to_tell": 1}}, "RPBE against r²SCAN": {"on_each_member's_sign": {"agree": 2, "disagree": 0}, "on_each_pair's_order": {"agree": 0, "disagree": 0, "too_close_to_tell": 1}, "mean_difference": 0.04, "mean_absolute_difference_as_percent_of_the_mean_size": 0.0, "mean_absolute_difference_in_changes_between_members_as_percent_of_their_mean_size": null}, "PBEsol against r²SCAN": {"on_each_member's_sign": {"agree": 2, "disagree": 0}, "on_each_pair's_order": {"agree": 0, "disagree": 0, "too_close_to_tell": 1}, "mean_difference": 0.135, "mean_absolute_difference_as_percent_of_the_mean_size": 0.0, "mean_absolute_difference_in_changes_between_members_as_percent_of_their_mean_size": null}}}, {"quantity": "shift from free SiH2(NMe2)2's N bonded to 2 C and Si, in eV", "methods_and_checks": ["Plane-wave PAW DFT in VASP 6.6.1, as the difference of total energies with and without a core hole, corrected on a surface for the hole's periodic images. Each functional takes the same structure, which r²SCAN+rVV10 in our DFT code relaxed, mostly from a learned potential's proposal. Each element's binding energies are tied to one measured line, so the functionals' agreement on their size shows little, and it's their changes between members that test them. The runs have a frozen core, and on our test molecules r²SCAN's 2p shifts of Al, Si, P and S were on average 6 to 7% larger than all-electron PySCF's, by up to 0.6 eV, and some metals' were off by as large a share or more. A small shift whose initial- and final-state parts nearly cancel can be off by a larger one. A member with unlike atoms of an element gives the sort that its note names. Unless the quantity names an element, that atom can be of another element from one member to the next, as the one that binds comes first. Outside metals each face has its own zero, its vacuum level, so a change of binding energy between faces includes that of their potentials, and spectra wouldn't show it as it stands. Members can differ in their site and coverage, and their own records have the known errors."], "members": [{"member": "bare Cu(111)", "note": "1s of N in SiH2(NMe2)2, bonded to 2 C and Si, and to Cu of the surface; counted from free SiH2(NMe2)2's N bonded to 2 C and Si; its sort is unchecked against measurements", "r²SCAN": -0.24, "RPBE": -0.39, "PBEsol": -0.21}, {"member": "bare Mo(110)", "note": "1s of N in SiH2(NMe2)2, bonded to 2 C and Si, and to Mo of the surface; counted from free SiH2(NMe2)2's N bonded to 2 C and Si; its sort is unchecked against measurements", "r²SCAN": -0.49, "RPBE": -0.59, "PBEsol": -0.39}], "agreement": {"margin": 0.1, "all methods": {"on_each_member's_sign": {"agree": 2, "disagree": 0}, "on_each_pair's_order": {"agree": 1, "disagree": 0}}, "RPBE against r²SCAN": {"on_each_member's_sign": {"agree": 2, "disagree": 0}, "on_each_pair's_order": {"agree": 1, "disagree": 0}, "mean_difference": -0.125, "mean_absolute_difference_as_percent_of_the_mean_size": 34.2, "mean_absolute_difference_in_changes_between_members_as_percent_of_their_mean_size": 20.0}, "PBEsol against r²SCAN": {"on_each_member's_sign": {"agree": 2, "disagree": 0}, "on_each_pair's_order": {"agree": 1, "disagree": 0}, "mean_difference": 0.065, "mean_absolute_difference_as_percent_of_the_mean_size": 17.8, "mean_absolute_difference_in_changes_between_members_as_percent_of_their_mean_size": 28.0}}}, {"quantity": "C 1s binding energy from the Fermi level, in eV", "methods_and_checks": ["Plane-wave PAW DFT in VASP 6.6.1, as the difference of total energies with and without a core hole, corrected on a surface for the hole's periodic images. Each functional takes the same structure, which r²SCAN+rVV10 in our DFT code relaxed, mostly from a learned potential's proposal. Each element's binding energies are tied to one measured line, so the functionals' agreement on their size shows little, and it's their changes between members that test them. The runs have a frozen core, and on our test molecules r²SCAN's 2p shifts of Al, Si, P and S were on average 6 to 7% larger than all-electron PySCF's, by up to 0.6 eV, and some metals' were off by as large a share or more. A small shift whose initial- and final-state parts nearly cancel can be off by a larger one. A member with unlike atoms of an element gives the sort that its note names. Unless the quantity names an element, that atom can be of another element from one member to the next, as the one that binds comes first. Outside metals each face has its own zero, its vacuum level, so a change of binding energy between faces includes that of their potentials, and spectra wouldn't show it as it stands. Members can differ in their site and coverage, and their own records have the known errors."], "members": [{"member": "bare Cu(111)", "note": "1s of C in SiH2(NMe2)2, bonded to 3 H and N; its own record has a doubt; its sort is unchecked against measurements. With a hole in every cell the work function is under 2 eV, so the species probably draws too many electrons.", "r²SCAN": 285.96, "RPBE": 285.97, "PBEsol": 285.86}, {"member": "bare Mo(110)", "note": "1s of C in SiH2(NMe2)2, bonded to 3 H and N; its sort is unchecked against measurements", "r²SCAN": 285.81, "RPBE": 285.81, "PBEsol": 285.73}], "agreement": {"margin": 0.1, "all methods": {"on_each_member's_sign": {"agree": 2, "disagree": 0}, "on_each_pair's_order": {"agree": 1, "disagree": 0}}, "RPBE against r²SCAN": {"on_each_member's_sign": {"agree": 2, "disagree": 0}, "on_each_pair's_order": {"agree": 1, "disagree": 0}, "mean_difference": 0.005, "mean_absolute_difference_as_percent_of_the_mean_size": 0.0, "mean_absolute_difference_in_changes_between_members_as_percent_of_their_mean_size": 6.7}, "PBEsol against r²SCAN": {"on_each_member's_sign": {"agree": 2, "disagree": 0}, "on_each_pair's_order": {"agree": 1, "disagree": 0}, "mean_difference": -0.09, "mean_absolute_difference_as_percent_of_the_mean_size": 0.0, "mean_absolute_difference_in_changes_between_members_as_percent_of_their_mean_size": 13.3}}}, {"quantity": "shift from free SiH2(NMe2)2's C bonded to 3 H and N, in eV", "methods_and_checks": ["Plane-wave PAW DFT in VASP 6.6.1, as the difference of total energies with and without a core hole, corrected on a surface for the hole's periodic images. Each functional takes the same structure, which r²SCAN+rVV10 in our DFT code relaxed, mostly from a learned potential's proposal. Each element's binding energies are tied to one measured line, so the functionals' agreement on their size shows little, and it's their changes between members that test them. The runs have a frozen core, and on our test molecules r²SCAN's 2p shifts of Al, Si, P and S were on average 6 to 7% larger than all-electron PySCF's, by up to 0.6 eV, and some metals' were off by as large a share or more. A small shift whose initial- and final-state parts nearly cancel can be off by a larger one. A member with unlike atoms of an element gives the sort that its note names. Unless the quantity names an element, that atom can be of another element from one member to the next, as the one that binds comes first. Outside metals each face has its own zero, its vacuum level, so a change of binding energy between faces includes that of their potentials, and spectra wouldn't show it as it stands. Members can differ in their site and coverage, and their own records have the known errors."], "members": [{"member": "bare Cu(111)", "note": "1s of C in SiH2(NMe2)2, bonded to 3 H and N; counted from free SiH2(NMe2)2's C bonded to 3 H and N; its own record has a doubt; its sort is unchecked against measurements. With a hole in every cell the work function is under 2 eV, so the species probably draws too many electrons.", "r²SCAN": -0.44, "RPBE": -0.6, "PBEsol": -0.45}, {"member": "bare Mo(110)", "note": "1s of C in SiH2(NMe2)2, bonded to 3 H and N; counted from free SiH2(NMe2)2's C bonded to 3 H and N; its sort is unchecked against measurements", "r²SCAN": -0.81, "RPBE": -0.92, "PBEsol": -0.77}], "agreement": {"margin": 0.1, "all methods": {"on_each_member's_sign": {"agree": 2, "disagree": 0}, "on_each_pair's_order": {"agree": 1, "disagree": 0}}, "RPBE against r²SCAN": {"on_each_member's_sign": {"agree": 2, "disagree": 0}, "on_each_pair's_order": {"agree": 1, "disagree": 0}, "mean_difference": -0.135, "mean_absolute_difference_as_percent_of_the_mean_size": 21.6, "mean_absolute_difference_in_changes_between_members_as_percent_of_their_mean_size": 13.5}, "PBEsol against r²SCAN": {"on_each_member's_sign": {"agree": 2, "disagree": 0}, "on_each_pair's_order": {"agree": 1, "disagree": 0}, "mean_difference": 0.015, "mean_absolute_difference_as_percent_of_the_mean_size": 4.0, "mean_absolute_difference_in_changes_between_members_as_percent_of_their_mean_size": 13.5}}}, {"quantity": "shift from the substrate's own line, of a surface atom that the species has changed, in eV", "methods_and_checks": ["Plane-wave PAW DFT in VASP 6.6.1, as the difference of total energies with and without a core hole, corrected on a surface for the hole's periodic images. Each functional takes the same structure, which r²SCAN+rVV10 in our DFT code relaxed, mostly from a learned potential's proposal. Each element's binding energies are tied to one measured line, so the functionals' agreement on their size shows little, and it's their changes between members that test them. The runs have a frozen core, and on our test molecules r²SCAN's 2p shifts of Al, Si, P and S were on average 6 to 7% larger than all-electron PySCF's, by up to 0.6 eV, and some metals' were off by as large a share or more. A small shift whose initial- and final-state parts nearly cancel can be off by a larger one. A member with unlike atoms of an element gives the sort that its note names. Unless the quantity names an element, that atom can be of another element from one member to the next, as the one that binds comes first. Outside metals each face has its own zero, its vacuum level, so a change of binding energy between faces includes that of their potentials, and spectra wouldn't show it as it stands. Members can differ in their site and coverage, and their own records have the known errors."], "members": [{"member": "bare Cu(111)", "note": "2p3/2 of surface Cu bonded to 9 Cu, and to N of the species; its sort is unchecked against measurements", "r²SCAN": -0.22, "RPBE": -0.22, "PBEsol": -0.22}, {"member": "bare Mo(110)", "note": "3d5/2 of surface Mo bonded to 10 Mo, and to N of the species; its sort is unchecked against measurements", "r²SCAN": -0.05, "RPBE": -0.07, "PBEsol": -0.07}], "agreement": {"margin": 0.1, "all methods": {"on_each_member's_sign": {"agree": 1, "disagree": 0, "too_close_to_tell": 1}, "on_each_pair's_order": {"agree": 1, "disagree": 0}}, "RPBE against r²SCAN": {"on_each_member's_sign": {"agree": 1, "disagree": 0, "too_close_to_tell": 1}, "on_each_pair's_order": {"agree": 1, "disagree": 0}, "mean_difference": -0.01, "mean_absolute_difference_as_percent_of_the_mean_size": 7.4, "mean_absolute_difference_in_changes_between_members_as_percent_of_their_mean_size": 11.8}, "PBEsol against r²SCAN": {"on_each_member's_sign": {"agree": 1, "disagree": 0, "too_close_to_tell": 1}, "on_each_pair's_order": {"agree": 1, "disagree": 0}, "mean_difference": -0.01, "mean_absolute_difference_as_percent_of_the_mean_size": 7.4, "mean_absolute_difference_in_changes_between_members_as_percent_of_their_mean_size": 11.8}}}]}